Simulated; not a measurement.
{"formula": "Hg3(AsO4)Cl", "space_group": "P2_13", "property": "refractive index and optical absorption", "method": {"name": "r²SCAN by independent particles, moved to HSE06's gap, without excitons, local fields, phonons or spin–orbit coupling", "program": "dft", "known_error": "In our tests on 54 crystals with direct gaps over 1.2 eV, it missed the refractive index measured below the gap by 3% on average, while Abbe numbers were about a quarter too high, and absorption near the edge was often only half the measured."}, "notes": ["If p, d or f levels of Hg form a band edge, spin–orbit coupling mixes them, which can brighten a weak or forbidden transition, though not one that parity forbids.", "The onsets share the error of HSE06's gap. In our tests on 150 semiconductors to which it gave 1 to 4 eV, HSE06 missed the measured gap by 0.3 eV on average, and was up to about 1 eV too narrow in ionic ones.", "Coordinates of k are in the reciprocal axes of the conventional cell.", "The remaining notes are on the crystal's structure and ground state.", "The gap in r²SCAN is typically 20 to 30% too narrow, by our tests."], "structure": {"cell": {"a": 8.464}, "sites": [["Hg", "12b", 0.0539, 0.3995, 0.3542], ["As", "4a", 0.4807, 0.4807, 0.4807], ["O", "4a", 0.3665, 0.3665, 0.3665], ["O", "12b", 0.1006, 0.1264, 0.3965], ["Cl", "4a", 0.7336, 0.7336, 0.7336]], "relaxed_in": "r²SCAN", "starting_structure": "a measured one from the Crystallography Open Database"}, "values": {"refractive_index_at_long_wavelengths": 2.25, "electronic_permittivity": 5.08, "refractive_index_at_589_nm": 2.39, "abbe_number": 11, "onset_of_direct_absorption_at_1_per_μm_eV": 3.47, "onset_above_band_gap_eV": 0.13, "onset_of_direct_absorption_at_10_per_μm_eV": 3.55, "direct_absorption_at_589_nm_per_μm": 0, "efficiency_of_an_ideal_solar_cell_0.5_μm_thick_by_direct_absorption_percent": 1.3}, "ground_state": {"method": "r²SCAN", "program": "dft", "energy_above_hull_meV_per_atom": 0, "magnetic_order": "none"}, "notes_on_the_results": {"notes": ["Every transition is moved up by 0.74 eV, which makes the least direct gap 3.46 eV, as in HSE06. The band gap in HSE06 is 3.34 eV, and without phonons nothing is absorbed between the two.", "The transition across r²SCAN's least direct gap, at a point near k = (0.3, 0.3, 0.3), is weak: its Kane energy 2|p|²/m is 0.13 eV, as a mean over polarisations. The first transition at that point whose mean Kane energy is 1 eV or more lies 0.22 eV higher. But absorption is strong just above that gap, so the transition across the least direct gap doesn't describe the edge.", "Up to 10 eV, the mean ε₂, smoothed by 0.1 eV, has peaks of 6.7 at 3.8 eV, 9.4 at 4.7 eV, 2.7 at 6.7 eV and 3.8 at 8.3 eV."]}, "run_times": {"this_property": ["HSE06 single point with band energies (36 atoms, 3×3×3 k-mesh, bands at 5 k-points): 75 s on 32 vCPUs (AMD EPYC).", "r²SCAN single point with independent-particle optics (36 atoms, 32 k-points, 334 bands, k·p interpolation between the k-points): 2.1 min on 4 vCPUs (AMD EPYC).", "r²SCAN single point with independent-particle optics (36 atoms, 32 k-points, 1 k-point for the optics, 61 empty bands): 54 s on 4 vCPUs (AMD EPYC).", "Together these used 52 vCPU-minutes."]}}